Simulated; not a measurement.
{"title": "Co-reactant's ligand exchange, on α-cristobalite SiO₂(101) with 4.9 single silanols per nm²: first HfCl₄ binds at O–H and loses Cl as HCl; and in this step iPrOH replaces the grafted group's Cl with OiPr, releasing HCl", "sort": "co-reactant's ligand exchange", "process": "Steps of this sort occur in a co-reactant's half-cycle of atomic layer deposition. These molecules and this surface are one of many combinations that were calculated for comparison, and need not be a working process.", "equation": "O–HfCl₃* + iPrOH → O–HfCl₂(OiPr)* + HCl", "notation": "A star marks what is bound to the surface. The atoms before a grafted atom count the surface's hydrogens that its ligands have taken, and it may be bonded to more.", "surface": "α-cristobalite SiO₂(101) with 4.9 single silanols per nm², carrying the product of O–H* + HfCl₄ → O–HfCl₃* + HCl. Its Hf atom is bonded to one O and one OH of the face's own", "molecules": ["HfCl₄, hafnium tetrachloride", "iPrOH, isopropanol", "HCl, hydrogen chloride"], "series": [{"series": "on α-cristobalite SiO₂(101) with 4.9 single silanols per nm²: first MCl₄ binds at O–H and loses Cl as HCl; and in this step iPrOH replaces the grafted group's Cl with OiPr, releasing HCl", "what_changes": "the central atom M", "here": "Hf"}, {"series": "on α-cristobalite SiO₂(101) with 4.9 single silanols per nm²: first HfL₄ binds at O–H and loses L as HL; and in this step iPrOH replaces the grafted group's L with OiPr, releasing HL", "what_changes": "the ligand L", "here": "Cl"}, {"series": "on α-cristobalite SiO₂(101) with 4.9 single silanols per nm²: first HfCl₄ binds at O–H and loses Cl as HCl; and in this step HY replaces the grafted group's Cl with Y, releasing HCl", "what_changes": "the molecule HY", "here": "iPrOH"}], "method": {"slab": "The slab was cut from the bulk crystal, with two sheets of tetrahedra. Its lowest layers are held at the bulk's places, and their cut bonds are capped with H. Its top was annealed with the learned potential PET-MAD-S 1.6, and r²SCAN+rVV10 then chose among several forms. The cell has r²SCAN+rVV10's own lattice constants. For this record DFT relaxed all but the 40 held atoms of the slab's 115 (HfSi₃₂H₁₅O₆₄Cl₃), in a periodic cell of 12.86 by 12.86 Å at 99° (1.63 nm²) that is 27.5 Å high.", "dft": "Plane-wave PAW DFT in our DFT code, with a cutoff of 540 eV (around which the plane waves fade out), the Γ point alone, Gaussian smearing of 0.01 eV and a dipole correction. Each gas is one molecule in a box, at the same cutoff. Structures were converged on r²SCAN+rVV10's own forces, to 0.03 eV/Å unless a doubt says otherwise, by our optimiser, in which a learned potential only chooses the next point. Each energy is then a single point with a search for lower electronic states, magnetic ones included. The values in HSE06-D3(BJ), rev-vdW-DF2, RPBE and ωB97M-V are such single points on r²SCAN+rVV10's structures, and not those methods' own minima or saddles. RPBE has no dispersion term, so can put a state that dispersion binds, as it does a large adsorbed molecule, far too high.", "search": "Paths were searched with the potential PET-MAD (PET-MAD-S 1.6, learned from r²SCAN without spin), with D3(BJ) added. From 8 choices of reacting atoms it relaxed 224 poses with the bonds half made, tried to climb from 33 of them to saddles, and drove the bonds from 20 other starts, and found 15 paths, repeats included. The choices were of these sorts: at the grafted Hf, with the molecule's hydrogen going straight to the Cl; at the grafted Hf, with the molecule's proton passed on by an OH bonded to one Si; at the grafted Hf, with the molecule's proton passed on by an OH bonded to one Hf and one Si. A second learned potential made 192 further searches for saddles and relaxed 200 poses of the adsorbed gas. 4 of the lowest paths were then tried in DFT. The record gives one that runs downhill from the gas if there is one, and otherwise the lowest, preferring those without side reactions. Each saddle has a negative curvature in DFT, and was followed down on both sides. A lower path, or another reaction altogether, may exist. Any barrier between the gas and the path's start wasn't searched for in DFT.", "zero_point_terms": "They are harmonic, from the vibrations of 19 atoms at and around the reacting bonds, with all the others held. Each is for r²SCAN+rVV10's own states, and needn't suit a method whose value is between others.", "warnings": "The optimiser's points go through the program's interface for dynamics, which can warn of a trajectory's energy whenever the search jumps to an unrelated structure. A real change of electronic state at a given structure shows against its single point, and is then listed as a doubt."}, "known_errors": ["This sort of step missed our check against measurements. Against 4 measured apparent activation energies, of silanes with silica's OH and of water with Al–CH₃, with zero-point terms added, r²SCAN+rVV10 was off by 0.27 eV on average (31% of their mean size), and too low in 2. On the same structures the error was 0.26 eV (30%) in HSE06-D3(BJ), 0.28 eV (33%) in rev-vdW-DF2, 0.48 eV (56%) in RPBE. Of 5 differences over 0.3 eV between those cases, r²SCAN+rVV10 had the right sign in 3, and was off by 0.45 eV (55%) on average. One reference was measured in supercritical CO₂, and one is our slope through two measured rates. No barrier of a metal precursor, or on a nitride, was checked. As a rough test of energies, one molecule's ligand exchanges in r²SCAN+rVV10 released this share of a whole cycle's measured heat, which includes the film's condensation: 72% for Al₂O₃.", "In 97 random steps of this kind, searched with one potential, a second search with twice the tries found a path more than 0.1 eV lower, or one with no barrier, in 16, where barriers averaged 0.9 eV. Three slower ones hadn't ended, and neither search can find a mechanism that wasn't among its routes.", "On our structures, mostly of non-metals, VASP's single points repeated 133 of r²SCAN+rVV10's barriers to 0.008 eV on average (1% of their mean size), and 159 reaction energies to 0.012 eV (1%). A finer k-mesh moved such values by under 0.01 eV on average (under 1%), and by 0.17 eV at most.", "Energies are electronic ones, extrapolated to no smearing, with no zero-point, thermal or entropy terms and no spin–orbit coupling. They hold for this slab and coverage, and the slab's size wasn't varied for this case."], "reacting_bonds": {"site_and_mechanism": "at the grafted Hf, with the molecule's hydrogen going straight to the Cl", "bonds_to_form": ["H127–Cl114", "Hf112–O119"], "bonds_to_break": ["O119–H127"], "bonds_free_to_break_or_stay": ["Hf112–Cl114"]}, "outcome": "One saddle was found on the path. The path's largest rise is from the adsorbed complex to the products apart.", "values": [{"quantity": "barrier", "definition": "The energy of the saddle less that of the adsorbed complex. The path itself starts 0.06 eV above the latter, and no barrier between those two was calculated.", "eV": {"r²SCAN+rVV10": 0.96, "HSE06-D3(BJ)": 0.98, "rev-vdW-DF2": 0.89, "RPBE": 0.76, "ωB97M-V": 1.14}, "agreement": "The slab's 4 methods with dispersion span 0.25 eV, or 26% of r²SCAN+rVV10's value.", "zero_point_term_to_add_eV": {"r²SCAN+rVV10": -0.11}}, {"quantity": "saddle's energy from the gas", "definition": "The energy of the saddle less that of the reactants apart. It's negative where the saddle lies below the gas's level.", "eV": {"r²SCAN+rVV10": -0.28, "HSE06-D3(BJ)": -0.2, "rev-vdW-DF2": -0.24, "RPBE": 0.46, "ωB97M-V": -0.14}, "agreement": "The slab's 4 methods with dispersion agree on the sign, and span 0.14 eV, or 50% of r²SCAN+rVV10's value. RPBE, without dispersion, has the opposite sign to r²SCAN+rVV10.", "zero_point_term_to_add_eV": {"r²SCAN+rVV10": -0.04}}, {"quantity": "reverse barrier", "definition": "The energy of the saddle less that of the path's end.", "eV": {"r²SCAN+rVV10": 0.07, "HSE06-D3(BJ)": 0.08, "rev-vdW-DF2": 0.1, "RPBE": 0.16, "ωB97M-V": 0.09}, "agreement": "The slab's 4 methods with dispersion span 0.03 eV.", "zero_point_term_to_add_eV": {"r²SCAN+rVV10": 0.02}}, {"quantity": "largest rise", "definition": "Each method's own largest rise from one state to a later one, between the reactants and the products, among the states that it calculated. In r²SCAN+rVV10 it's from the adsorbed complex to the products apart.", "eV": {"r²SCAN+rVV10": 1.25, "HSE06-D3(BJ)": 1.23, "rev-vdW-DF2": 1.11, "RPBE": 0.76, "ωB97M-V": 1.28}, "agreement": "The slab's 4 methods with dispersion span 0.17 eV, or 14% of r²SCAN+rVV10's value.", "zero_point_term_to_add_eV": {"r²SCAN+rVV10": -0.18}}, {"quantity": "adsorption energy", "definition": "The energy of the adsorbed complex less that of the reactants apart. It's negative where the gas binds, before it reacts. Only places near the reacting sites were searched.", "eV": {"r²SCAN+rVV10": -1.24, "HSE06-D3(BJ)": -1.18, "rev-vdW-DF2": -1.12, "RPBE": -0.3, "ωB97M-V": -1.28}, "agreement": "The slab's 4 methods with dispersion agree on the sign, and span 0.16 eV, or 13% of r²SCAN+rVV10's value. RPBE, without dispersion, has the same sign as r²SCAN+rVV10.", "zero_point_term_to_add_eV": {"r²SCAN+rVV10": 0.07}}, {"quantity": "reaction energy", "definition": "The energy of the products apart less that of the reactants apart. It's negative where the step releases energy. The surface after was relaxed from this path's end, and may not be in its lowest form.", "eV": {"r²SCAN+rVV10": 0.01, "HSE06-D3(BJ)": 0.05, "rev-vdW-DF2": -0.01, "RPBE": 0.32, "ωB97M-V": 0.0}, "agreement": "The slab's 4 methods with dispersion lie on both sides of zero, and span 0.06 eV.", "zero_point_term_to_add_eV": {"r²SCAN+rVV10": -0.11}}, {"quantity": "reaction energy to the lowest product found", "definition": "The same equation's energy, to the lowest product of a separate search over sites and conformers, which a learned potential proposed and DFT relaxed. No path to that product was calculated. This case's series take this value. Its route or site, before it relaxed: at the grafted Hf, with the molecule's hydrogen going straight to the Cl. In it Hf112 is bonded to O119, O98, Cl114, Cl115 and O104; O119 is bonded to C117 and Hf112.", "eV": {"r²SCAN+rVV10": -0.1, "HSE06-D3(BJ)": -0.08, "rev-vdW-DF2": -0.12, "RPBE": 0.17, "ωB97M-V": -0.11}, "agreement": "The slab's 4 methods with dispersion agree on the sign, and span 0.04 eV. RPBE, without dispersion, has the opposite sign to r²SCAN+rVV10."}, {"quantity": "reaction energy before anything leaves", "definition": "The energy of the path's end less that of the reactants apart.", "eV": {"r²SCAN+rVV10": -0.35, "HSE06-D3(BJ)": -0.27, "rev-vdW-DF2": -0.33, "RPBE": 0.3, "ωB97M-V": -0.23}, "agreement": "The slab's 4 methods with dispersion agree on the sign, and span 0.12 eV, or 34% of r²SCAN+rVV10's value. RPBE, without dispersion, has the opposite sign to r²SCAN+rVV10.", "zero_point_term_to_add_eV": {"r²SCAN+rVV10": -0.06}}, {"quantity": "desorption energy of what leaves", "definition": "The energy of the products apart less that of the path's end. It includes the surface's relaxation afterwards, and no barrier to it was searched for.", "eV": {"r²SCAN+rVV10": 0.35, "HSE06-D3(BJ)": 0.32, "rev-vdW-DF2": 0.32, "RPBE": 0.02, "ωB97M-V": 0.22}, "agreement": "The slab's 4 methods with dispersion agree on the sign, and span 0.13 eV, or 37% of r²SCAN+rVV10's value.", "zero_point_term_to_add_eV": {"r²SCAN+rVV10": -0.04}}], "rate_constants": {"about": "log₁₀ of rates in s⁻¹ over one saddle at one site, by harmonic transition-state theory. Each takes its method's energies, and r²SCAN+rVV10's quantum vibrations of the atoms that the zero-point terms cover, with those under 50 cm⁻¹ raised to that. The spread is that of the methods with dispersion. It isn't the whole error, since tunnelling, other paths, anharmonic motion and the other atoms' entropy are left out. None is given where a barrier is too low for the theory, or from a molecule that the method binds by under 3kT. They haven't been checked against measurements, and aren't rates of growth or etching.", "tables": [{"of": "From the gas over the saddle. It's for a free site and an ideal gas at 1 Torr, and holds while adsorbed molecules mostly desorb again. None is given where they would mostly fill the site. The products lie above this saddle, so the whole step can be far slower.", "rates": [{"celsius": 200, "log10_per_second": {"r²SCAN+rVV10": 3.3, "HSE06-D3(BJ)": 2.4, "rev-vdW-DF2": 2.8, "RPBE": -4.6, "ωB97M-V": 1.8}, "spread_in_decades": 1.5}, {"celsius": 300, "log10_per_second": {"r²SCAN+rVV10": 2.7, "HSE06-D3(BJ)": 2.0, "rev-vdW-DF2": 2.4, "RPBE": -3.7, "ωB97M-V": 1.5}, "spread_in_decades": 1.2}, {"celsius": 400, "log10_per_second": {"r²SCAN+rVV10": 2.4, "HSE06-D3(BJ)": 1.8, "rev-vdW-DF2": 2.1, "RPBE": -3.1, "ωB97M-V": 1.3}, "spread_in_decades": 1.1}]}, {"of": "From the adsorbed complex over the saddle. The molecule can desorb instead, so this doesn't rank gases by how readily they react. The products lie above this saddle, so the whole step can be far slower.", "rates": [{"celsius": 100, "log10_per_second": {"r²SCAN+rVV10": 1.4, "HSE06-D3(BJ)": 1.2, "rev-vdW-DF2": 2.5, "RPBE": 4.2, "ωB97M-V": -0.9}, "spread_in_decades": 3.4}, {"celsius": 200, "log10_per_second": {"r²SCAN+rVV10": 3.9, "HSE06-D3(BJ)": 3.7, "rev-vdW-DF2": 4.7, "RPBE": 6.1, "ωB97M-V": 2.0}, "spread_in_decades": 2.7}, {"celsius": 300, "log10_per_second": {"r²SCAN+rVV10": 5.5, "HSE06-D3(BJ)": 5.3, "rev-vdW-DF2": 6.2, "RPBE": 7.3, "ωB97M-V": 3.9}, "spread_in_decades": 2.3}, {"celsius": 400, "log10_per_second": {"r²SCAN+rVV10": 6.6, "HSE06-D3(BJ)": 6.5, "rev-vdW-DF2": 7.2, "RPBE": 8.2, "ωB97M-V": 5.3}, "spread_in_decades": 1.9}]}, {"of": "Backwards from the path's end over the saddle. The molecule can desorb instead, so this doesn't rank gases by how readily they react.", "rates": [{"celsius": 100, "log10_per_second": {"r²SCAN+rVV10": 10.9, "HSE06-D3(BJ)": 10.8, "rev-vdW-DF2": 10.6, "RPBE": null, "ωB97M-V": 10.7}, "spread_in_decades": 0.3}, {"celsius": 200, "log10_per_second": {"r²SCAN+rVV10": 11.1, "HSE06-D3(BJ)": 11.1, "rev-vdW-DF2": 10.9, "RPBE": null, "ωB97M-V": 11.0}, "spread_in_decades": 0.2}, {"celsius": 300, "log10_per_second": {"r²SCAN+rVV10": 11.3, "HSE06-D3(BJ)": 11.2, "rev-vdW-DF2": 11.1, "RPBE": null, "ωB97M-V": 11.2}, "spread_in_decades": 0.2}, {"celsius": 400, "log10_per_second": {"r²SCAN+rVV10": 11.4, "HSE06-D3(BJ)": 11.4, "rev-vdW-DF2": 11.2, "RPBE": null, "ωB97M-V": 11.3}, "spread_in_decades": 0.2}]}]}, "states": {"about": "All of these are r²SCAN+rVV10's, unless a key names another method. An atom's number is its place in the cell, and a bonded neighbour is any atom within about 1.3 times the sum of the covalent radii, which at a saddle can be a mere contact. Energies count from the surface before the step, with any arriving gas far away. An imaginary wavenumber is from DFT's curvature along a direction that the optimiser's model gave, so its size is a lower limit. Stiff vibrations are the harmonic ones above 1300 cm⁻¹, of the atoms around the reacting bonds alone. A slab's gap and edges are those of the whole thin slab at its k-points, surface states and underside included, so they aren't the material's own. Where a molecule has no bound empty level, its LUMO is a state of its box. The dipole is the whole cell's, and is positive where its positive end is on top.", "in_order": [{"state": "the surface before the step", "is": "a minimum", "lengths_Å": {"Hf112–Cl114": 2.36}, "stiff_vibrations_per_cm": [3567], "bonded_neighbours_Å": {"Hf112": "O98 1.92, O104 2.35, Cl113 2.33, Cl114 2.36, Cl115 2.38", "Cl114": "Hf112 2.36"}, "bader_charges_e": {"Hf112": 2.54, "Cl114": -0.65}, "gap_eV": {"r²SCAN+rVV10": 5.37, "HSE06-D3(BJ)": 6.35}, "band_edges_from_the_vacuum_eV": {"r²SCAN+rVV10": {"highest_filled": -8.23, "lowest_empty": -2.86}, "HSE06-D3(BJ)": {"highest_filled": -8.85, "lowest_empty": -2.5}}, "dipole_e_Å": -0.46}, {"state": "the arriving gas", "is": "a molecule of C₃H₈O", "lengths_Å": {"O119–H127": 0.96}, "bonded_neighbours_Å": {"O119": "H127 0.96, C117 1.43", "H127": "O119 0.96"}, "bader_charges_e": {"O119": -1.11, "H127": 0.55}, "homo_lumo_gap_eV": {"r²SCAN+rVV10": 6.31, "HSE06-D3(BJ)": 6.9}}, {"state": "the adsorbed complex", "is": "a minimum off the path, the lowest that was found with the gas whole, which may lie at another site", "energy_eV": -1.24, "lengths_Å": {"O119–H127": 0.99, "O119–Hf112": 2.23, "H127–O97": 1.73}, "bonded_neighbours_Å": {"O97": "H101 0.97, Si73 1.64", "Hf112": "O98 1.97, O119 2.23, O104 2.37, Cl113 2.34, Cl115 2.41, Cl114 2.46", "O119": "H127 0.99, C117 1.49, Hf112 2.23", "H127": "O119 0.99"}, "bader_charges_e": {"O97": -1.46, "Hf112": 2.62, "O119": -1.2, "H127": 0.65, "sum over the atoms from the gas": 0.06}, "gap_eV": {"r²SCAN+rVV10": 5.09, "HSE06-D3(BJ)": 6.15}, "dipole_e_Å": -0.46}, {"state": "the path's start", "is": "a minimum", "energy_eV": -1.18, "lengths_Å": {"H127–Cl114": 2.56, "Hf112–O119": 2.25, "O119–H127": 0.97, "Hf112–Cl114": 2.46}}, {"state": "the saddle", "is": "a saddle", "energy_eV": -0.28, "lengths_Å": {"H127–Cl114": 1.65, "Hf112–O119": 2.04, "O119–H127": 1.11, "Hf112–Cl114": 3.69}, "angles_deg": {"O119–H127–Cl114": 162, "Hf112–Cl114–H127": 40, "H127–O119–Hf112": 110, "Cl114–Hf112–O119": 47}, "imaginary_wavenumber_per_cm": 53, "bonded_neighbours_Å": {"Hf112": "O98 1.92, O119 2.04, O104 2.31, Cl113 2.33, Cl115 2.36", "Cl114": "H127 1.65", "O119": "H127 1.11, C117 1.47, Hf112 2.04", "H127": "O119 1.11, Cl114 1.65"}, "bader_charges_e": {"Hf112": 2.61, "Cl114": -0.69, "O119": -1.21, "H127": 0.58}, "gap_eV": {"r²SCAN+rVV10": 4.56, "HSE06-D3(BJ)": 5.54}, "dipole_e_Å": 0.07}, {"state": "the path's end", "is": "a minimum", "energy_eV": -0.35, "lengths_Å": {"H127–Cl114": 1.38, "Hf112–O119": 1.96, "O119–H127": 1.47, "Hf112–Cl114": 4.28}, "bonded_neighbours_Å": {"Hf112": "O98 1.93, O119 1.96, O104 2.34, Cl113 2.35, Cl115 2.39", "Cl114": "H127 1.38", "O119": "C117 1.46, Hf112 1.96", "H127": "Cl114 1.38"}, "bader_charges_e": {"Hf112": 2.6, "Cl114": -0.51, "O119": -1.17, "H127": 0.46}, "gap_eV": {"r²SCAN+rVV10": 5.64, "HSE06-D3(BJ)": 6.69}, "dipole_e_Å": -0.02}, {"state": "the surface after the step", "is": "a minimum", "lengths_Å": {"Hf112–O119": 1.95}, "bonded_neighbours_Å": {"Hf112": "O98 1.93, O119 1.95, O104 2.33, Cl113 2.34, Cl115 2.41", "O119": "C117 1.45, Hf112 1.95"}, "bader_charges_e": {"Hf112": 2.6, "O119": -1.22}, "gap_eV": {"r²SCAN+rVV10": 5.6, "HSE06-D3(BJ)": 6.67}, "band_edges_from_the_vacuum_eV": {"r²SCAN+rVV10": {"highest_filled": -7.74, "lowest_empty": -2.13}, "HSE06-D3(BJ)": {"highest_filled": -8.44, "lowest_empty": -1.77}}, "dipole_e_Å": -0.18}, {"state": "the leaving gas", "is": "a molecule of HCl", "lengths_Å": {"H127–Cl114": 1.28}, "stiff_vibrations_per_cm": [2972], "bonded_neighbours_Å": {"Cl114": "H127 1.28", "H127": "Cl114 1.28"}, "bader_charges_e": {"Cl114": -0.29, "H127": 0.29}, "homo_lumo_gap_eV": {"r²SCAN+rVV10": 7.77, "HSE06-D3(BJ)": 8.29}}]}, "structures": {"about": "Positions in Å of the reacting groups and the atoms that hold them, with the vacuum along +z. The slab is periodic in its plane, so two bonded atoms may be printed a cell apart. The minima and saddles are r²SCAN+rVV10's.", "the path's start": "O98 1.65 11.25 13.86; O104 4.65 11.27 14.02; Hf112 2.77 11.36 15.44; Cl113 1.13 11.66 17.08; Cl114 2.87 8.92 15.72; Cl115 3.48 13.68 15.50; C116 6.88 10.60 16.60; C117 5.86 11.67 16.90; C118 6.02 12.32 18.25; O119 4.51 11.08 16.83; H120 6.87 9.82 17.36; H121 6.72 10.14 15.62; H122 7.88 11.04 16.60; H123 5.85 12.43 16.11; H124 5.23 13.05 18.43; H125 6.00 11.58 19.05; H126 6.98 12.84 18.30; H127 4.54 10.18 17.19", "the saddle": "O98 1.69 11.16 13.85; O104 4.69 11.33 14.05; Hf112 2.80 11.52 15.38; Cl113 1.15 11.65 17.02; Cl114 2.68 7.84 15.60; Cl115 3.59 13.74 15.63; C116 6.16 9.26 16.74; C117 5.11 10.22 17.25; C118 4.64 9.92 18.66; O119 3.94 10.14 16.37; H120 5.78 8.24 16.75; H121 6.48 9.50 15.73; H122 7.04 9.31 17.38; H123 5.46 11.25 17.17; H124 3.87 10.62 18.97; H125 4.25 8.91 18.72; H126 5.48 10.01 19.35; H127 3.51 9.13 16.23", "the path's end": "O98 1.65 11.18 13.84; O104 4.68 11.39 14.09; Hf112 2.74 11.70 15.35; Cl113 1.03 12.11 16.91; Cl114 2.76 7.43 15.74; Cl115 3.73 13.87 15.58; C116 5.73 9.49 16.98; C117 4.46 10.23 17.36; C118 3.80 9.70 18.61; O119 3.51 10.13 16.25; H120 5.51 8.43 16.81; H121 6.19 9.90 16.08; H122 6.45 9.56 17.79; H123 4.69 11.30 17.49; H124 2.87 10.24 18.81; H125 3.56 8.64 18.49; H126 4.47 9.81 19.46; H127 3.07 8.74 16.04"}, "run_times": ["search for the lowest product with the learned potential PET-MAD and D3(BJ), 2 runs (117 to 127 atoms): 749 to 914 s each on 16 vCPUs (AMD EPYC).", "first guesses at the step's saddles with the learned potential PET-MAD and D3(BJ), 2 runs (117 to 127 atoms): 359 to 525 s each on 16 vCPUs (AMD EPYC).", "relaxations with a learned potential, and not DFT, 3 runs (115 to 127 atoms): 40 to 51 s each on one shared H100.", "checks of the proposed structures with the learned potential PET-MAD and D3(BJ), 3 runs (117 to 127 atoms): 31 to 450 s each on 8 vCPUs (AMD EPYC, Intel Xeon).", "r²SCAN+rVV10 relaxation in our DFT code, with the learned potential PET-MAD choosing the steps, 16 runs (112 to 127 atoms): 25 to 187 s each on 16 vCPUs (AMD EPYC, AMD EPYC 9755, Intel Xeon, Intel Xeon 6975P-C).", "r²SCAN+rVV10 single point in our DFT code, with a search for lower electronic states, 19 runs (112 to 127 atoms): 40 to 215 s each on 16 vCPUs (AMD EPYC, AMD EPYC 9755, Intel Xeon, Intel Xeon 6975P-C).", "r²SCAN+rVV10 relaxation of a molecule in our DFT code, with the learned potential PET-MAD choosing the steps, 3 runs (2 to 12 atoms): 15 to 20 s each on 8 vCPUs (AMD EPYC, AMD EPYC 9755).", "r²SCAN+rVV10 single point of a molecule in our DFT code, with a search for lower electronic states, 3 runs (2 to 12 atoms): 23 to 31 s each on 8 vCPUs (AMD EPYC, AMD EPYC 9755).", "search for the step's paths with the learned potential PET-MAD and D3(BJ) (127 atoms): 4,475 s on 16 vCPUs (Intel Xeon).", "searches for saddles and their ends with a learned potential, and not DFT, 3 runs (127 atoms): 21 to 99 s each on one shared H100.", "turning groups about their bonds, with no energies: 2 s on 4 vCPUs (AMD EPYC).", "r²SCAN+rVV10 search for saddles and their ends in our DFT code, with the learned potential PET-MAD choosing the steps (127 atoms): 1,447 s on 16 vCPUs (Intel Xeon).", "rev-vdW-DF2 single point in our DFT code, with a search for lower electronic states, 2 runs (115 to 125 atoms): 46 to 49 s each on 16 vCPUs (AMD EPYC).", "RPBE single point in our DFT code, with a search for lower electronic states, 2 runs (115 to 125 atoms): 39 to 41 s each on 16 vCPUs (AMD EPYC, Intel Xeon).", "HSE06-D3(BJ) single point in our DFT code, with a search for lower electronic states (125 atoms): 228 s on 16 vCPUs (AMD EPYC).", "ωB97M-V single point in our DFT code, with a search for lower electronic states (125 atoms): 1,342 s on 16 vCPUs (AMD EPYC 9755).", "rev-vdW-DF2 single point of a molecule in our DFT code, with a search for lower electronic states, 2 runs (2 to 12 atoms): 13 to 27 s each on 8 vCPUs (AMD EPYC, AMD EPYC 9755).", "RPBE single point of a molecule in our DFT code, with a search for lower electronic states, 2 runs (2 to 12 atoms): 11 to 12 s each on 8 vCPUs (AMD EPYC, AMD EPYC 9755).", "HSE06-D3(BJ) single point of a molecule in our DFT code, with a search for lower electronic states, 2 runs (2 to 12 atoms): 17 to 24 s each on 8 vCPUs (AMD EPYC, AMD EPYC 9755).", "ωB97M-V single point of a molecule in our DFT code, with a search for lower electronic states, 2 runs (2 to 12 atoms): 80 to 82 s each on 8 vCPUs (AMD EPYC, AMD EPYC 9755).", "HSE06-D3(BJ) single point in our DFT code, with a search for lower electronic states (115 atoms): 17 s on one H200.", "ωB97M-V single point in our DFT code, with a search for lower electronic states (115 atoms): 38 s on one H200.", "rev-vdW-DF2 single points on 4 structures in our DFT code, with a search for lower electronic states (127 atoms): 604 s on 16 vCPUs (Intel Xeon).", "RPBE single points on 4 structures in our DFT code, with a search for lower electronic states (127 atoms): 190 s on 16 vCPUs (AMD EPYC).", "HSE06-D3(BJ) single points on 4 structures in our DFT code, with a search for lower electronic states (127 atoms): 2,479 s on 16 vCPUs (Intel Xeon).", "a run of our DFT code that needed more memory (127 atoms): 3,583 s on 16 vCPUs (AMD EPYC).", "ωB97M-V single points on 4 structures in our DFT code, with a search for lower electronic states (127 atoms): 2,497 s on 32 vCPUs (Intel Xeon).", "r²SCAN+rVV10 force constants by finite differences in our DFT code, 5 runs (115 to 127 atoms): 521 to 2,756 s each on 16 vCPUs (AMD EPYC, AMD EPYC 9755, Intel Xeon).", "r²SCAN+rVV10 force constants by finite differences in our DFT code, 2 runs (2 to 12 atoms): 38 to 550 s each on 8 vCPUs (AMD EPYC 9755)."]}